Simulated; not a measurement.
{"formula": "RbYO2", "space_group": "R-3m", "property": "point defect", "of": {"defect": "interstitial O"}, "method": {"name": "HSE06 supercell at one k-point, with the atoms held where r²SCAN left them after a search in PBEsol, and corrected for its size", "program": "VASP 6.6.1, with our DFT code for the band gap and the permittivities, and pydefect 0.10.1 for the correction"}, "notes": ["Charges from +2 to −2 were calculated, in a supercell of 48 atoms whose images lie 9.7 Å apart. There, at one mean-value k-point, away from Γ, VASP relaxed 17 defect structures with PBEsol, and then, with r²SCAN, the best at each charge that the defect held. A relaxation stops, often at its first step in the second functional, once it is predicted to gain under 4 meV more in the first or 8 meV in the second, and that gain is counted. One that runs out of steps may have up to 50 meV left. The size correction (after Kumagai and Oba) uses a static permittivity of 9.9 to 16.1 by axis.", "Each charge's spin was chosen at a k-point that splits degenerate levels, and in PBEsol unless another came close there, so a higher one may be the true one. Only its likeliest places were calculated, so a lower one may have been missed. Only the nearest neighbours are listed, so longer bonds may be left out.", "The remaining notes are on the crystal's structure and ground state.", "The gap in r²SCAN is typically 20 to 30% too narrow, by our tests."], "caution": "Some of these results are doubtful; see the notes after them.", "structure": {"cell": {"a": 3.482, "c": 19.517}, "sites": [["Rb", "3a", 0, 0, 0], ["Y", "3b", 0, 0, 0.5], ["O", "6c", 0, 0, 0.2253]], "relaxed_in": "r²SCAN", "starting_structure": "a calculated one from the Materials Project"}, "values": {"host_band_gap_eV": 5.16, "stable_charges": [1, 0, -2], "transition_levels": [{"charges": "+1/0", "above_valence_band_eV": 0.67, "below_conduction_band_eV": 4.49}, {"charges": "0/-2", "above_valence_band_eV": 3.33, "below_conduction_band_eV": 1.83}]}, "ground_state": {"method": "r²SCAN", "program": "our DFT code", "energy_above_hull_meV_per_atom": 0, "magnetic_order": "none"}, "notes_on_the_results": {"notes": ["VASP then ran HSE06 on five of the defect's structures and on the perfect cell, with the atoms held. Those are the states that were stable in r²SCAN or might become so, and the hybrid hasn't tested any other charge. The valence-band top is the perfect cell's highest level, moved by r²SCAN's step from its k-point to the true top, and the gap of 5.2 eV is HSE06's by our DFT code.", "As the Fermi level rises through the gap, the defect's charge goes from +1 to 0, then −2. (+1/0) lies 0.67 eV above the valence-band top and 4.49 eV below the conduction-band bottom. (0/−2) lies 3.33 eV above the valence-band top and 1.83 eV below the conduction-band bottom. It takes more than one electron at once (negative U), and there the charge −1 lies 0.14 eV higher.", "Counting from the valence-band top, the study from r²SCAN's energies, in the same gap, has (+1/0) at 0.92 eV; (0/−2) at 3.25 eV.", "At a charge of −2, it has 1 Y at 2.03 Å and 3 Rb at 2.41 Å. At a charge of 0, it has 1 O at 1.49 Å, and one O atom has moved 0.8 Å away from it. At a charge of +1, with one unpaired electron and 70% of the atoms' spin on two O, it has 1 O at 1.42 Å.", "At a charge of +1, HSE06 leaves a force of 2.6 eV/Å, net of any in the perfect cell, on an atom, so that state might gain up to some tenths of an eV by relaxing.", "HSE06 often makes so wide a gap too narrow, by a few tenths of an eV or, in the widest, by over 2 eV, so levels may lie further from one edge or both than is given, and one just inside the true gap may be missed.", "Another form of this crystal is 2 meV per atom lower, so this one may be unstable to a distortion that this supercell can't hold."], "on_the_method": {"known_error": "This sort of defect wasn't checked systematically, but donors' levels deeper than 0.1 eV were 0.3 eV from measured ones on average, and anion vacancies' 0.5 eV."}}, "run_times": {"this_property": ["Our DFT code, r²SCAN single point (4 atoms, 196 k-points): 5 s on 4 vCPUs (AMD EPYC).", "Our DFT code, HSE06 single point with band energies (4 atoms, 81 k-points, bands at 2 k-points): 13 s on 16 vCPUs (AMD EPYC).", "Our DFT code, r²SCAN single point with band energies (4 atoms, 432 k-points, bands at 4 k-points): 6 s on 4 vCPUs (AMD EPYC).", "Our DFT code, r²SCAN DFPT Γ-point phonons, permittivity and Born charges with their ground state (4 atoms, 196 k-points, further k-points of its own for the field's response): 11 s on 4 vCPUs (AMD EPYC 9R45).", "pydefect, finite-size charge corrections, 20 runs: 2 to 3 s each on 4 vCPUs, summing to 44 s.", "Its runs, timed or not, include those on the perfect crystal, and the semilocal search for the defect's structures."]}}